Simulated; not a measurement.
{"formula": "Ca2MgWO6", "space_group": "P2_1/c", "property": "point defect", "of": {"defect": "Ca vacancy"}, "method": {"name": "r²SCAN supercell at one k-point, searched from several starting structures in PBEsol, corrected for its size, and set against HSE06's band edges", "program": "VASP 6.6.1, with our DFT code for the band edges and the permittivity, and pydefect 0.10.1 for the correction", "known_error": "This sort of defect wasn't checked systematically, but donors' levels deeper than 0.1 eV were 0.4 eV from measured ones on average, and anion vacancies' 0.6 eV; formation energies were 0.5 eV off for Schottky and Frenkel pairs, nearly all in halides, and a like calculation of neutral oxygen vacancies was 0.8 eV off."}, "notes": ["Charges from +4 to −2 were calculated, in a supercell of 80 atoms whose images lie 10.8 Å apart. There, at one mean-value k-point, away from Γ, VASP relaxed 60 defect structures with PBEsol, and then, with r²SCAN, the best at each charge that the defect held. A relaxation stops, often at its first step in the second functional, once it is predicted to gain under 4 meV more in the first or 8 meV in the second, and that gain is counted. One that runs out of steps may have up to 50 meV left. The size correction (after Kumagai and Oba) uses a static permittivity of 18 to 21 by axis.", "The band edges are HSE06's, by our DFT code, 4.8 eV apart. Aligned by the mean electrostatic potential, HSE06's valence-band top lies 0.74 eV below r²SCAN's, and its conduction-band bottom 0.39 eV above r²SCAN's, whose gap is 3.72 eV with the supercell's settings. These values leave out spin–orbit coupling, which narrows the ground state's gap by 0.08 eV. Unless it is said below, a deep level stays put while those edges move, so its depth changes by that edge's shift.", "At a charge of 0 or above, the vacancy's holes can bond the anions around it in many ways. So further starting structures brought those anions together, or moved one towards the empty site. The most promising new structures, if any, were also relaxed in r²SCAN, and count where it finds them clearly lower. A still lower one isn't ruled out.", "Only the nearest neighbours are listed, so longer bonds may be left out.", "The remaining notes are on the crystal's structure and ground state.", "In a wide-gap oxide of Ti, V, Nb, Ta, Mo or W, the gap in r²SCAN is typically 0 to 15% below the measured edge of absorption, by our tests."], "caution": "Some of these results are doubtful; see the notes after them.", "values": {"stable_charges": null, "transition_levels": null, "formation_energy_with_fermi_level_at_valence_band_top_eV": null, "formation_energy_with_fermi_level_in_mid_gap_eV": null}, "structure": {"cell": {"a": 5.402, "b": 5.556, "c": 9.396, "beta": 124.95}, "sites": [["Ca", "4e", 0.2362, 0.0509, 0.7478], ["Mg", "2a", 0, 0, 0], ["W", "2d", 0.5, 0, 0.5], ["O", "4e", 0.17, 0.1953, 0.4563], ["O", "4e", 0.2589, 0.7162, 0.4509], ["O", "4e", 0.3483, 0.0276, 0.2595]], "relaxed_in": "r²SCAN", "starting_structure": "a measured one from the Crystallography Open Database"}, "ground_state": {"method": "r²SCAN", "program": "our DFT code", "energy_above_hull_meV_per_atom": 0, "magnetic_order": "none"}, "notes_on_the_results": {"notes": ["The defect's levels aren't settled, since at a charge of +3 a run didn't finish or didn't settle.", "The study goes on without counting those runs of the defect, so none of the numbers below is settled. That leaves no calculated state at a charge of +3, though one there may be stable. It may lie far lower, so any formation energy below may be far too high, and any charge beyond those that were calculated is a guess. As the Fermi level rises through the gap, the defect's charge goes from +4 to +2, then −1, then −2. (+4/+2) isn't settled: at a charge of +3, a state that holds its electron may be missing. Whatever that state's energy, the charges +4 and +2 cross 0.43 eV above the valence-band top and 4.41 eV below the conduction-band bottom. The charge of +2 may not be stable at all, since the state at a charge of +3 may lie lower. (+2/−1) lies 1.28 eV above the valence-band top and 3.57 eV below the conduction-band bottom. It takes more than one electron at once (negative U), and there the charge +1 lies 0.08 eV higher and 0 lies 0.54 eV higher. (−1/−2) lies 1.66 eV above the valence-band top and 3.19 eV below the conduction-band bottom: its hole traps itself on a single O (one with 2 Ca, 1 Mg and 1 W neighbours). That comes from the closed shell's own orbital, counted from the band edge, which avoids the self-interaction that spreads such a carrier. This level moves with that edge, so HSE06's shift is no part of its depth.", "At a charge of −2, its 8 nearest O (at first 2.33 to 2.73 Å away) move about 0.1 Å outwards. At a charge of +2, one O atom nearby moves 2.8 Å, into the empty site, and then has 2 O at 1.47 Å. At a charge of +4, one O atom nearby moves 2.8 Å, into the empty site, and then has 2 O at 1.47 Å, and 5 atoms have between them formed 3 O–O bonds of 1.46 to 1.50 Å. At a charge of −1 the defect has the trapped hole. 68% of its orbital is on one O, with 20% on another O nearby. The first O's bond to W, of 1.86 Å, lengthens by 0.21 Å, its bond to Mg, of 2.05 Å, lengthens by 0.02 Å, and its 2 bonds to Ca, of 2.56 to 2.63 Å, change by between −0.08 and +0.07 Å.", "Formation energy, not settled: 1.79 eV with the Fermi level in mid-gap (0.25 eV at the valence-band top and −3.06 eV at the conduction-band bottom), under the conditions of growth that favour the defect most, with a chemical potential, counted from the element at 0 K, of −5.83 eV for Ca, in equilibrium with O₂ gas at 1000 K and 1 bar, solid MgO from the Materials Project and solid CaWO₄ from the Materials Project. Under the conditions that favour it least, it costs 3.07 eV more. Where the energy is below zero, the defect would form until it had moved the Fermi level.", "At a charge of −1 the defect can capture an electron from the conduction-band bottom, which frees 3.19 eV. Its luminescence isn't settled, since its levels aren't, so these numbers are only for information. The atoms then move, by 3.4 amu^½ Å in mass-weighted distance, and give 1.49 eV to phonons, so the emission peaks at 1.70 eV. Of that relaxation, 0.36 eV is the correction for the cell's size, mostly for the ions' polarisation beyond it. The motion and its forces are only those within the cell. By the forces that set off that motion, the phonons' mean energy is 52 meV, and so the Huang–Rhys factor is 29. That makes the band 0.65 eV wide at half its height in the cold, and 0.75 eV at 300 K. The two states' parabolas cross 0.49 eV up, which is the classical barrier to capture without light. Any error in HSE06's gap passes into these energies.", "These further numbers aren't settled. With a calculated band mass of 1.5 free-electron masses, a hydrogen-like model would bind the electron at a charge of +3 by roughly 0.9 eV, though it doesn't hold for so tight an orbit."]}, "run_times": {"this_property": ["Our DFT code, r²SCAN single point (20 atoms, 36 k-points): 10 s on 4 vCPUs (AMD EPYC).", "Our DFT code, HSE06 single point with band energies (20 atoms, 24 k-points, bands at 4 k-points): 66 s on 16 vCPUs (AMD EPYC).", "Our DFT code, r²SCAN single point with band energies (20 atoms, 90 k-points, bands at 4 k-points): 12 s on 4 vCPUs (AMD EPYC).", "Our DFT code, r²SCAN DFPT Γ-point phonons, permittivity and Born charges with their ground state (20 atoms, 36 k-points, further k-points of its own for the field's response): 56 s on 16 vCPUs (AMD EPYC).", "pydefect, finite-size charge corrections, 48 runs: 2 to 3 s each on 4 vCPUs, summing to 1.8 min.", "Its runs, timed or not, include those on the perfect crystal, and any on an element, but not those behind its hull of competing phases."]}}